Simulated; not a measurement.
{"material": "amorphous In₉₂Sn₈ oxide", "family": "amorphous oxide semiconductors", "design": {"base": "In", "second": "Sn", "second_percent": 8, "third": null, "third_percent": 0, "fourth": null, "fourth_percent": 0}, "nominal_atomic_percent": {"In": 36.22, "O": 60.63, "Sn": 3.15}, "method": "One cell of this glass, which learned potentials quenched from the melt and DFT then relaxed. One cell's values scatter about the glass's. Springs kept the hot anions from pairing. So fast a quench leaves more disorder than a real glass has, and the composition may really crystallise or unmix. VASP then calculated the cells in r²SCAN+rVV10 at one k-point, without spin. A cell counts as relaxed if no force is over 0.15 eV/Å. A learned potential proposes how the ions follow a strain or a field, and directions in which it slides are pinned. That can leave one cell's modulus a fifth too high. The moduli are Voigt's averages, an upper bound. Neighbours are counted within 1.32 times the cation's usual distance to its three nearest anions, and their means are over the cations. The mean bond length averages each kind of bond's median. The formation energy is from the elements' crystals and molecules, whose runs had their own cutoff and k-meshes, with no correction. The electrons' responses are plain r²SCAN's. ε∞ is from our DFT code, by perturbation theory on a 3×3×3 mesh, with the cells as VASP had relaxed them. The ions' part of κ is VASP's, with Born charges from a finite field at one k-point. The spectrum is VASP's, of independent electrons on a 3×3×3 mesh, with the empty bands raised by HSE06's shift. Tauc's line is fitted where α is 30,000 to 200,000 per cm, and no gap is given where it ends well below the cells' lowest transitions. The index is at 633 nm, from our DFT code's ε∞, with that spectrum's dispersion.", "check_against_measurements": {"summary": "Against measurements on dense films and bulk glasses of oxides and oxynitrides, this method's mean error, and its root-mean-square error in a change, were: density 1% low and 5% (45 cases); Young's modulus 18% low and 21% (29 cases); index 1% high and 3% (34 cases); dielectric constant κ 3% low and 37% (76 cases); Tauc gap 13% low and 23% (31 cases, and 1 with no value). Over amorphous materials of all sorts, they were 1% high and 2% for 50 bond lengths, and 1% high and 13% for 53 coordination numbers. No formation energy or thermal conductivity was compared. Those cases had ε∞ from VASP's finite field at one k-point, so the index and κ with our DFT code's ε∞ haven't been compared with measurements.", "properties": {"density": {"bar": "met", "least_change_taken_as_resolved": "12%"}, "Young's modulus": {"bar": "missed, with an error in a change of 21% (23% among films), against a bar of 11% and 64% for predicting no change", "least_change_taken_as_resolved": "26%"}, "refractive index": {"bar": "missed, with an error in a change of 4.1% among films, against a bar of 3.5% and 19% for predicting no change", "least_change_taken_as_resolved": "7%"}, "dielectric constant κ": {"bar": "missed, with an error in a change of 37% (45% among films), against a bar of 15% and 90% for predicting no change", "least_change_taken_as_resolved": "57%"}, "mean bond length": {"bar": "missed, with an error in a change of 2.7% among films, against a bar of 2% and 22% for predicting no change", "least_change_taken_as_resolved": "4%"}, "mean coordination number": {"bar": "missed, with an error in a change of 13% (15% among films), against a bar of 10% and 69% for predicting no change", "least_change_taken_as_resolved": "17%"}}}, "atoms_in_the_cell": {"In": 36, "O": 60, "Sn": 3}, "density_g_per_cm3": 6.975, "youngs_modulus_gpa": 107.472, "mean_coordination": 5.692, "mean_bond_length_angstrom": 2.152, "formation_energy_ev_per_atom": -1.776, "static_dielectric_constant": 16.507, "refractive_index": 2.228, "bulk_modulus_gpa": 106.965, "shear_modulus_gpa": 40.326, "electronic_dielectric_constant": 4.614, "hse06_gap_between_levels_at_gamma_ev": 2.108, "failures": [], "structure_from_the_learned_potential": {"cubic_cell_side_angstrom": 10.923, "positions_angstrom": {"In": [[5.507, 10.28, 9.184], [2.833, 3.361, 5.326], [6.915, 1.496, 0.836], [4.704, 5.186, 3.452], [7.677, 3.344, 4.347], [4.944, 2.036, 7.592], [7.111, 6.185, 1.17], [3.215, 5.246, 8.236], [2.634, 1.053, 10.536], [8.605, 9.3, 9.252], [6.743, 9.367, 0.984], [1.731, 10.241, 2.733], [0.472, 8.438, 10.723], [6.048, 9.66, 6.268], [8.199, 1.443, 7.263], [10.209, 0.513, 1.13], [9.469, 6.027, 8.157], [4.713, 8.899, 3.396], [1.224, 5.176, 10.874], [4.777, 4.054, 0.166], [10.454, 9.213, 6.116], [3.977, 7.252, 5.988], [0.638, 5.785, 5.789], [2.202, 2.846, 2.29], [0.266, 0.171, 8.592], [7.954, 7.023, 5.084], [4.95, 1.196, 3.368], [2.332, 0.001, 5.815], [2.67, 8.625, 8.483], [6.424, 6.954, 9.057], [10.633, 2.076, 4.681], [3.868, 7.362, 0.468], [8.126, 0.116, 3.795], [1.922, 6.709, 2.855], [9.73, 8.438, 2.897], [0.274, 3.185, 8.02]], "O": [[7.58, 7.854, 10.7], [1.867, 9.989, 9.929], [7.189, 10.712, 10.31], [9.345, 10.471, 7.536], [1.24, 9.745, 7.302], [4.979, 3.968, 8.184], [6.602, 3.053, 10.489], [5.379, 6.042, 10.631], [1.436, 0.936, 1.405], [8.469, 6.736, 2.899], [5.951, 7.935, 5.106], [4.899, 6.472, 7.698], [7.498, 6.27, 7.039], [10.557, 4.594, 9.609], [0.629, 4.012, 1.643], [6.84, 8.846, 8.111], [0.024, 6.784, 3.76], [8.932, 2.054, 0.601], [2.897, 4.338, 10.027], [0.466, 1.467, 6.622], [8.414, 9.939, 2.004], [10.127, 10.31, 10.279], [10.113, 7.812, 9.118], [2.843, 8.546, 1.961], [3.505, 10.609, 3.821], [6.125, 10.546, 4.364], [9.173, 2.475, 8.676], [1.815, 4.95, 4.274], [9.653, 3.912, 3.916], [6.964, 1.9, 3.016], [8.802, 9.109, 4.716], [6.351, 0.468, 7.455], [3.25, 5.598, 1.66], [4.501, 8.577, 9.734], [6.731, 3.002, 6.363], [0.262, 6.627, 1.181], [3.942, 9.341, 6.735], [5.496, 0.074, 1.572], [5.961, 4.625, 1.954], [3.722, 1.549, 6.028], [6.792, 5.2, 4.673], [1.944, 4.092, 7.071], [0.993, 9.733, 4.642], [9.951, 7.196, 6.281], [10.179, 4.572, 6.778], [8.652, 1.585, 5.273], [1.051, 1.856, 9.459], [4.334, 4.975, 5.592], [4.041, 3.091, 3.531], [8.748, 4.849, 1.034], [4.17, 0.895, 9.153], [0.148, 9.365, 1.678], [2.111, 7.128, 10.057], [3.724, 2.358, 0.904], [2.2, 6.887, 7.096], [7.879, 5.315, 9.362], [5.647, 7.84, 1.864], [1.675, 1.97, 4.137], [3.7, 7.11, 3.981], [10.078, 0.71, 3.201]], "Sn": [[8.653, 3.671, 10.272], [10.101, 5.252, 2.461], [6.069, 4.884, 6.686]]}}, "structure_relaxed_by_dft": {"cubic_cell_side_angstrom": 10.906, "positions_angstrom": {"In": [[5.505, 10.263, 9.153], [2.829, 3.355, 5.342], [6.889, 1.471, 0.818], [4.7, 5.183, 3.449], [7.632, 3.338, 4.305], [4.953, 2.046, 7.604], [7.098, 6.171, 1.178], [3.202, 5.269, 8.262], [2.649, 1.048, 10.541], [8.598, 9.292, 9.237], [6.727, 9.328, 0.972], [1.726, 10.23, 2.724], [0.489, 8.421, 10.704], [6.066, 9.648, 6.249], [8.199, 1.443, 7.239], [10.197, 0.514, 1.12], [9.453, 6.019, 8.143], [4.718, 8.899, 3.384], [1.227, 5.159, 10.864], [4.781, 4.031, 0.163], [10.435, 9.197, 6.113], [3.972, 7.257, 5.978], [0.641, 5.786, 5.78], [2.202, 2.859, 2.31], [0.261, 0.188, 8.57], [7.938, 7.015, 5.067], [4.92, 1.196, 3.319], [2.324, 0.008, 5.795], [2.679, 8.624, 8.462], [6.422, 6.94, 9.042], [10.609, 2.082, 4.666], [3.873, 7.345, 0.467], [8.106, 0.116, 3.784], [1.92, 6.713, 2.853], [9.721, 8.441, 2.906], [0.285, 3.186, 8.014]], "O": [[7.582, 7.827, 10.681], [1.881, 9.964, 9.922], [7.181, 10.689, 10.295], [9.322, 10.45, 7.516], [1.244, 9.747, 7.287], [4.967, 3.984, 8.189], [6.585, 3.024, 10.441], [5.365, 6.021, 10.609], [1.438, 0.946, 1.407], [8.456, 6.733, 2.892], [5.941, 7.923, 5.084], [4.878, 6.49, 7.699], [7.48, 6.271, 7.02], [10.542, 4.59, 9.597], [0.618, 4.004, 1.651], [6.841, 8.831, 8.091], [0.021, 6.776, 3.762], [8.911, 2.048, 0.604], [2.891, 4.282, 10.026], [0.438, 1.48, 6.611], [8.388, 9.916, 1.998], [10.12, 10.3, 10.254], [10.105, 7.8, 9.105], [2.831, 8.534, 1.934], [3.49, 10.59, 3.828], [6.103, 10.55, 4.358], [9.178, 2.452, 8.67], [1.807, 4.926, 4.26], [9.62, 3.907, 3.899], [6.943, 1.884, 2.976], [8.769, 9.103, 4.721], [6.35, 0.47, 7.446], [3.232, 5.57, 1.659], [4.507, 8.571, 9.736], [6.71, 3.0, 6.353], [0.268, 6.627, 1.179], [3.952, 9.351, 6.731], [5.455, 0.026, 1.564], [5.961, 4.597, 1.955], [3.688, 1.553, 6.078], [6.771, 5.197, 4.653], [1.946, 4.113, 7.078], [0.976, 9.704, 4.627], [9.93, 7.185, 6.27], [10.165, 4.563, 6.765], [8.622, 1.592, 5.244], [1.081, 1.852, 9.442], [4.319, 4.986, 5.592], [4.049, 3.089, 3.559], [8.735, 4.845, 1.023], [4.195, 0.911, 9.178], [0.148, 9.351, 1.668], [2.131, 7.083, 10.013], [3.756, 2.331, 0.955], [2.185, 6.9, 7.073], [7.856, 5.278, 9.321], [5.638, 7.8, 1.87], [1.682, 1.946, 4.147], [3.687, 7.114, 3.969], [10.067, 0.7, 3.192]], "Sn": [[8.638, 3.656, 10.253], [10.078, 5.25, 2.456], [6.053, 4.882, 6.678]]}}, "run_times": ["melt and quench on the learned potential PET-MAD-S 1.6 (102 atoms): 3,365 s on 16 vCPUs (AMD EPYC).", "r²SCAN response to a field in our DFT code, 4 runs (99 atoms): 30 to 38 s each on one H100."]}